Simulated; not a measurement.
{"formula": "Tl2CeBr6", "space_group": "R-3", "property": "spin–orbit splittings at the band edges", "method": {"name": "r²SCAN with spin–orbit coupling", "program": "dft", "known_error": "In our tests on 11 semiconductors with no atom heavier than tellurium, r²SCAN's split-off energies were typically 5% under the measured ones (in Carrier and Wei, arXiv:cond-mat/0403409), while its gaps are usually too narrow, and its spin splittings have had only one test against measurement (Sakano et al., arXiv:1205.3005)."}, "notes": ["The bands, and so the gap, were made self-consistent with spin–orbit coupling, with no atom moved.", "The crystal has an inversion, which with time reversal keeps every level twofold, so no band's spins are split.", "Coordinates of k are in the reciprocal axes of the conventional cell.", "The remaining notes are on the crystal's structure and ground state.", "r²SCAN leaves the 4f electron of trivalent Ce at the Fermi level, which can make an insulator a metal. A partly filled 4f shell has several states in r²SCAN, and a calculation can end in one that is up to 0.1 eV per atom above the lowest.", "Without spin–orbit coupling, the gap in r²SCAN+rVV10 of a halide of Tl or Pb is typically about 10% too narrow."], "caution": "The crystal's structure or ground state is in some doubt; see the notes after the results.", "structure": {"cell": {"a": 7.719, "c": 17.851}, "sites": [["Tl", "6c", 0, 0, 0.2734], ["Ce", "3a", 0, 0, 0], ["Br", "18f", 0.092, 0.3349, 0.086]], "relaxed_in": "r²SCAN+rVV10", "starting_structure": "a calculated one, made by putting other elements into a structure from the Materials Project or the Crystallography Open Database and relaxing it with the learned potential PET-OMat"}, "values": {"r²SCAN_gap_without_the_coupling_eV": 1.35, "r²SCAN_gap_with_the_coupling_eV": 1.26, "valence_top_at": "near k = (0.08, 0.15, 0.37)", "conduction_bottom_at": "zone-boundary point k = (0, 0.5, 1)", "valence_spin_splitting_meV": 0, "valence_spin_splitting_coefficient_α_eV_Å": 0, "conduction_spin_splitting_meV": 0, "conduction_spin_splitting_coefficient_α_eV_Å": 0}, "ground_state": {"method": "r²SCAN+rVV10", "program": "dft", "energy_above_hull_meV_per_atom": 18, "magnetic_order": "none"}, "notes_on_the_results": {"notes": ["Without the coupling, the conduction edge at the zone-boundary point k = (0, 0.5, 1) has three levels within 179 meV. With it, the second pair of levels there lies 186 meV higher than the first, and the third 253 meV higher. The closest fit to one threefold level has a split-off energy of 146 meV. That doesn't count as a value, since they may be unrelated f levels of Ce.", "Without the coupling, the valence edge isn't a threefold level that lies clear of the other bands, so it gets no split-off energy.", "The remaining notes are on the crystal's structure and ground state.", "The crystal's relaxation moved far from the starting structure.", "Another structure of this formula, one from Alexandria in space group P2_1/c, lies 10 meV per atom below the crystal.", "Its Ce comes out tetravalent, with no moment, which is doubtful in a compound without N, O, F or Cl: in our tests Ce was trivalent in all 30 such compounds that had a gap and a measured structure, though most of their formulas ask for that. So the real crystal, if it exists, may have moments on Ce, and then a narrower gap or none, whatever the method's usual error."]}, "run_times": {"this_property": ["r²SCAN single point, 2 runs (9 atoms): 5 s (3×3×3 k-mesh) and 13 s (5×5×5 k-mesh) on 4 vCPUs (AMD EPYC).", "r²SCAN single point with band energies, 2 runs (9 atoms, 3×3×3 k-mesh): 10 s (bands at 38 k-points) and 12 s (bands at 48 k-points) on 4 vCPUs (AMD EPYC).", "r²SCAN+SOC single point with band energies (9 atoms, 3×3×3 k-mesh, with a search for the band edges over many further k-points): 8 s on 16 vCPUs (AMD EPYC).", "Together these used 4.8 vCPU-minutes."]}}